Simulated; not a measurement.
{"formula": "Ag2TiO3", "space_group": "C2/c", "property": "phonon spectrum", "method": {"name": "harmonic phonons by finite displacements in r²SCAN", "program": "Our DFT code for the forces and phonopy 4.13 for the interpolation, with our own scripts for the force constants and sums", "known_error": "In our tests of r²SCAN, 11 of 136 crystals with a measured structure had an imaginary mode, and in 7 crystals whose lowest mode was at 20i to 73i cm⁻¹, VASP's lay within 9 cm⁻¹ of it."}, "notes": ["The force constants are from frozen waves at 6 distinct wavevectors, on a superlattice that is at least 10 Å across.", "The LO–TO splitting is from Born charges and ε∞ found by perturbation theory in our DFT code with r²SCAN.", "The zone's boundary is listed only where a wave doubles the cell.", "The dispersion's lines are in the reciprocal axes of the conventional cell, and run from Γ up to the wave that doubles the primitive cell. A point with * is interpolated, which is least sure for the lowest branches, and can make a real mode imaginary. At ζ = 0 the longitudinal modes have their shift for that direction. A mode with * that lies below the lowest calculated one may be the interpolation's own error.", "A negative frequency is an imaginary one.", "Wavevectors q are in the reciprocal axes of the conventional cell.", "The remaining notes are on the crystal's structure and ground state.", "r²SCAN puts Cu's and Ag's filled d levels too high, so such a compound's gap is typically 0.8 to 1.5 eV too narrow, and can close."], "caution": "Some of these results are doubtful; see the notes after them.", "values": {"has_imaginary_modes": true, "most_imaginary_frequency_cm-1": -23, "most_imaginary_at": "q = (1/2, 1/2, 0)", "highest_frequency_cm-1": 738, "optical_frequencies_at_gamma_cm-1": [-21, 18, 21, 28, 52, 52, 54, 57, 60, 63, 63, 65, 80, 80, 83, 83, 97, 100, 113, 113, 114, 122, 123, 166, 170, 175, 186, 199, 211, 221, 227, 241, 251, 256, 258, 275, 289, 289, 293, 300, 334, 336, 348, 377, 381, 384, 389, 390, 402, 404, 417, 423, 428, 431, 464, 473, 509, 515, 530, 535, 556, 574, 601, 607, 619, 680, 699, 719, 724], "frequencies_at_zone_boundary_cm-1": {"q = (1/2, 1/2, 0)": [-23, 18, 19, 22, 33, 44, 46, 48, 53, 57, 57, 61, 63, 74, 76, 77, 79, 80, 81, 102, 105, 112, 118, 128, 134, 135, 150, 174, 181, 183, 197, 200, 216, 223, 233, 249, 256, 264, 272, 284, 293, 295, 298, 335, 341, 344, 354, 377, 378, 393, 397, 410, 414, 425, 432, 438, 443, 469, 488, 496, 509, 521, 552, 584, 600, 608, 641, 655, 681, 702, 715, 728], "q = (1, 0, 0)": [-21, 8, 15, 20, 28, 33, 43, 45, 52, 55, 55, 56, 64, 75, 79, 81, 81, 94, 99, 99, 101, 110, 124, 125, 130, 136, 152, 172, 179, 181, 203, 205, 213, 219, 234, 236, 256, 260, 275, 277, 288, 291, 295, 337, 340, 345, 363, 369, 384, 396, 408, 410, 411, 418, 431, 434, 434, 474, 475, 503, 508, 528, 552, 594, 602, 607, 615, 673, 691, 702, 709, 738], "q = (1/2, 1/2, 1/2)": [-11, -7, 22, 23, 46, 48, 48, 48, 56, 58, 61, 65, 67, 70, 79, 80, 87, 87, 97, 99, 106, 109, 118, 122, 129, 141, 170, 173, 184, 186, 207, 213, 231, 235, 249, 255, 258, 264, 276, 280, 283, 290, 304, 304, 326, 328, 346, 354, 371, 375, 408, 422, 434, 438, 443, 448, 459, 464, 488, 489, 529, 531, 550, 558, 593, 598, 609, 618, 693, 700, 720, 725], "q = (1, 0, 1/2)": [-4, -4, 20, 20, 44, 44, 52, 52, 58, 58, 64, 64, 70, 70, 79, 79, 86, 86, 96, 96, 106, 106, 114, 114, 134, 134, 182, 182, 191, 191, 203, 203, 230, 230, 255, 255, 263, 263, 276, 276, 286, 286, 304, 304, 328, 328, 358, 358, 383, 383, 402, 402, 441, 441, 447, 447, 460, 460, 485, 485, 528, 528, 557, 557, 603, 603, 605, 605, 697, 697, 723, 723], "q = (0, 0, 1/2)": [11, 11, 20, 20, 44, 44, 53, 53, 56, 56, 63, 63, 67, 67, 80, 80, 85, 85, 99, 99, 112, 112, 126, 126, 139, 139, 174, 174, 199, 199, 211, 211, 224, 224, 247, 247, 258, 258, 280, 280, 289, 289, 304, 304, 318, 318, 349, 349, 380, 380, 431, 431, 434, 434, 441, 441, 459, 459, 488, 488, 535, 535, 561, 561, 589, 589, 611, 611, 694, 694, 723, 723]}, "dispersion_cm-1": {"(ζ, 0, 0)": {"ζ = 0": [-21, 0, 0, 0, 18, 21, 29, 52, 52, 54, 57, 61, 63, 63, 65, 79, 80, 83, 85, 97, 100, 113, 114, 114, 122, 123, 166, 170, 175, 187, 199, 211, 221, 227, 241, 254, 257, 258, 278, 289, 289, 293, 300, 334, 336, 348, 377, 384, 384, 390, 390, 402, 404, 417, 423, 428, 432, 473, 478, 509, 515, 530, 556, 574, 601, 602, 619, 680, 694, 699, 722, 724], "ζ = 1/2*": [-21, 6, 13, 20, 21, 27, 49, 51, 52, 54, 56, 57, 58, 74, 75, 79, 81, 85, 88, 98, 100, 106, 120, 122, 123, 128, 159, 176, 177, 190, 194, 209, 220, 223, 239, 242, 255, 261, 275, 282, 288, 293, 299, 335, 338, 347, 368, 375, 384, 391, 404, 405, 410, 416, 429, 429, 433, 474, 476, 506, 512, 529, 553, 584, 601, 605, 617, 677, 692, 701, 713, 734], "ζ = 1": [-21, 8, 15, 20, 28, 33, 43, 45, 52, 55, 55, 56, 64, 75, 79, 81, 81, 94, 99, 99, 101, 110, 124, 125, 130, 136, 152, 172, 179, 181, 203, 205, 213, 219, 234, 236, 256, 260, 275, 277, 288, 291, 295, 337, 340, 345, 363, 369, 384, 396, 408, 410, 411, 418, 431, 434, 434, 474, 475, 503, 508, 528, 552, 594, 602, 607, 615, 673, 691, 702, 709, 738]}, "(0, ζ, 0)": {"ζ = 0": [-21, 0, 0, 0, 21, 22, 28, 52, 52, 54, 57, 60, 63, 63, 66, 79, 80, 83, 86, 97, 100, 113, 113, 114, 122, 123, 170, 175, 186, 188, 199, 211, 221, 227, 247, 251, 256, 258, 275, 289, 291, 293, 300, 334, 336, 349, 377, 381, 384, 389, 390, 402, 404, 423, 428, 431, 443, 464, 480, 509, 515, 535, 543, 574, 601, 607, 619, 664, 695, 699, 719, 724], "ζ = 1/2*": [-23, 18, 18, 22, 34, 47, 48, 51, 52, 56, 58, 62, 64, 72, 76, 78, 79, 80, 81, 98, 106, 111, 116, 128, 128, 132, 161, 175, 179, 182, 195, 203, 215, 222, 234, 248, 256, 264, 271, 286, 288, 296, 298, 336, 340, 341, 364, 368, 378, 397, 399, 409, 413, 425, 433, 437, 443, 468, 489, 496, 509, 521, 550, 590, 594, 611, 643, 652, 681, 701, 715, 728], "ζ = 2/3*": [-24, 18, 21, 21, 37, 43, 46, 50, 51, 57, 57, 60, 67, 71, 75, 80, 81, 82, 91, 99, 103, 108, 124, 128, 132, 138, 154, 175, 179, 186, 192, 204, 212, 222, 234, 242, 256, 263, 272, 284, 289, 293, 296, 336, 341, 344, 360, 365, 382, 397, 403, 410, 416, 424, 434, 437, 440, 471, 483, 498, 506, 533, 546, 593, 596, 613, 632, 659, 677, 703, 713, 731], "ζ = 1": [-21, 8, 15, 20, 28, 33, 43, 45, 52, 55, 55, 56, 64, 75, 79, 81, 81, 94, 99, 99, 101, 110, 124, 125, 130, 136, 152, 172, 179, 181, 203, 205, 213, 219, 234, 236, 256, 260, 275, 277, 288, 291, 295, 337, 340, 345, 363, 369, 384, 396, 408, 410, 411, 418, 431, 434, 434, 474, 475, 503, 508, 528, 552, 594, 602, 607, 615, 673, 691, 702, 709, 738]}, "(0, 0, ζ)": {"ζ = 0": [-21, 0, 0, 0, 18, 21, 28, 52, 52, 54, 57, 60, 63, 63, 65, 79, 80, 83, 83, 97, 100, 113, 113, 114, 122, 123, 166, 170, 175, 186, 211, 213, 221, 227, 241, 256, 258, 275, 289, 289, 293, 300, 334, 336, 348, 348, 377, 384, 388, 390, 396, 402, 404, 417, 423, 428, 433, 473, 509, 515, 525, 530, 556, 574, 582, 601, 619, 649, 680, 699, 720, 724], "ζ = 1/4*": [-16, 14, 19, 24, 34, 43, 48, 49, 56, 56, 61, 63, 66, 73, 75, 80, 80, 83, 91, 93, 102, 112, 118, 122, 138, 138, 176, 177, 187, 192, 207, 212, 222, 226, 236, 237, 262, 268, 277, 282, 289, 291, 319, 319, 339, 345, 363, 368, 379, 384, 409, 414, 423, 427, 435, 437, 444, 474, 486, 503, 531, 536, 568, 569, 573, 599, 613, 628, 678, 711, 713, 729], "ζ = 1/2": [11, 11, 20, 20, 44, 44, 53, 53, 56, 56, 63, 63, 67, 67, 80, 80, 85, 85, 99, 99, 112, 112, 126, 126, 139, 139, 174, 174, 199, 199, 211, 211, 224, 224, 247, 247, 258, 258, 280, 280, 289, 289, 304, 304, 318, 318, 349, 349, 380, 380, 431, 431, 434, 434, 441, 441, 459, 459, 488, 488, 535, 535, 561, 561, 589, 589, 611, 611, 694, 694, 723, 723]}}, "density_of_states": {"bin_width_cm-1": 40, "percent_of_modes": [5, 16, 10, 4, 6, 6, 6, 6, 5, 5, 6, 4, 4, 3, 3, 3, 1, 4, 2], "percent_imaginary": 1.4}, "mean_frequency_cm-1": null, "zero_point_energy_meV_per_atom": null, "vibrational_entropy_J_per_K_mol_atoms": null, "isochoric_heat_capacity_J_per_K_mol_atoms": null}, "structure": {"cell": {"a": 17.148, "b": 7.708, "c": 5.001, "beta": 104.95}, "sites": [["Ag", "8f", 0.0945, 0.0939, 0.0846], ["Ag", "8f", 0.2498, 0.3721, 0.2346], ["Ti", "8f", 0.0767, 0.3785, 0.6191], ["O", "4e", 0, 0.4265, 0.25], ["O", "4e", 0, 0.7653, 0.25], ["O", "8f", 0.134, 0.1945, 0.5372], ["O", "8f", 0.1352, 0.4314, 0.9892]], "relaxed_in": "r²SCAN", "starting_structure": "a measured one from the Crystallography Open Database"}, "ground_state": {"method": "r²SCAN", "program": "our DFT code", "energy_above_hull_meV_per_atom": 9, "magnetic_order": "none"}, "notes_on_the_results": {"notes": ["There are imaginary modes at 5 of the 6 wavevectors that were calculated. The lowest calculated mode is 23i cm⁻¹ at q = (1/2, 1/2, 0). It has 90% of its kinetic energy on Ag. Ag moves furthest. So the crystal would probably distort at 0 K, unless zero-point motion prevents it. Heat can make such a structure stable, which harmonic phonons can't show.", "The optical frequencies at Γ are without the shift of the longitudinal modes, which takes none above the highest.", "The sums over the modes don't count as values, since they need every mode to be real. With every imaginary mode, which is 1.4% of all, taken as a real one of the same size, the sums over the zone give a mean frequency of 282 cm⁻¹, a zero-point energy of 52.4 meV per atom, and at 298 K an entropy of 29.5 and a heat capacity of 20.5 J/(K·mol of atoms)."]}, "run_times": {"this_property": ["Our DFT code, r²SCAN single point, 94 runs: from 38 s (24 atoms, 72 k-points) to 13 min (48 atoms, 36 k-points) on 4 vCPUs, summing to 5.2 h.", "Our DFT code, r²SCAN single point, 55 runs: from 16 s (24 atoms, 72 k-points) to 2.8 min (48 atoms, 36 k-points) on 16 vCPUs, summing to 55 min.", "Our DFT code, r²SCAN single point, 18 runs (48 atoms, 36 k-points): 4 s each on one H100 GPU, summing to 70 s.", "Our DFT code, r²SCAN DFPT permittivity and Born charges with their ground state (24 atoms, 48 k-points, further k-points of its own for the field's response): 49 s on 16 vCPUs (AMD EPYC).", "phonopy, phonon spectrum and thermal properties from given force constants (24 atoms): 13 s on 4 vCPUs (AMD EPYC).", "phonopy, phonon density of states from given force constants (24 atoms): 5 s on 4 vCPUs (AMD EPYC).", "phonopy, phonon dispersion from given force constants (24 atoms): 2 s on 4 vCPUs (AMD EPYC).", "Together these used 36 vCPU-hours and 70 s of an H100."]}}